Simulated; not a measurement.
{"formula": "Cs2NaFeCl6", "space_group": "Fm-3m", "property": "lattice thermal conductivity", "of": {"temperature_K": 300}, "method": {"name": "the phonons' Boltzmann equation with three-phonon, four-phonon and isotope scattering but none by spins, and wave-like tunnelling between branches, on forces from r²SCAN+U+rVV10", "program": "The DFT code, phono3py 4.13 and FourPhonon 1.3, with our own scripts for the force constants", "known_error": "In our test of r²SCAN near 300 K on 7 crystals with such strongly damped phonons, it was typically a factor of 1.4 from the measured value, and mostly too low. None of those was a metal or a magnet, or held hydrogen."}, "notes": ["The conductivity is a mean over directions, for the perfect lattice as it is at 0 K, whether or not that survives to this temperature.", "The force constants were fitted to the forces in 26 randomly displaced supercells, with Born charges found by perturbation theory with PBEsol+U, on the crystal as relaxed in that, with a U of 3.5 eV on Fe.", "The strongest bonds set the cubic forces' share, which says little of a loosely held atom.", "The carriers' medians are weighted by the heat that each mode carries, and that of the free path needn't be the product of the other two. These medians follow whichever modes still carry the heat, so more scattering can raise them.", "Branches are counted from the lowest at each wavevector.", "The phonons' mesh has 729 wavevectors, and a listed mode's share of the heat is that of all its equivalent wavevectors together. The modes nearest Γ also stand for the longer waves that the mesh misses, so their shares, and those of the lowest frequencies, depend on the mesh. The four-phonon rates are sampled at random, so the lifetime and share of a mode that is scattered mostly that way can be far off.", "Tunnelling between branches is in the conductivity, and is left out of the shares of the heat and of the medians.", "The heat capacity and the diffusivity too are the vibrations' alone.", "Wavevectors q are in the reciprocal axes of the conventional cell.", "The remaining notes are on the crystal's structure and ground state.", "In our tests on five chlorides and bromides, the gap in r²SCAN with a U was up to 1.5 eV too narrow.", "r²SCAN+U+rVV10 can choose the wrong magnetic order, or give one to a crystal that really has none."], "caution": "Some of these results are doubtful; see the notes after them.", "values": {"conductivity_W_per_m_K": 0.88, "isotopically_pure_conductivity_W_per_m_K": 0.89, "conductivity_in_100_nm_grains_W_per_m_K": 0.76, "frequency_below_which_heat_is_carried_in_100_nm_grains_cm-1": {"50%": 40, "90%": 185}, "percent_of_heat_by_the_lowest_three_branches_in_100_nm_grains": 64, "lattice_thermal_diffusivity_mm2_per_s": 0.61, "isochoric_heat_capacity_MJ_per_m3_K": 1.46, "heat_carriers": {"median_free_path_nm": 11, "median_speed_km_per_s": 1.8, "median_lifetime_ps": 5.9, "percent_of_heat_capacity_that_carries_half_the_heat": 1.1}, "frequency_below_which_heat_is_carried_cm-1": {"50%": 36, "90%": 183}, "percent_of_heat_by_frequency_cm-1": {"0 to 20": 12, "20 to 40": 41, "40 to 60": 20, "60 to 80": 5, "80 to 100": 5, "100 to 120": 0, "120 to 140": 0, "140 to 160": 2, "160 to 180": 4, "180 to 200": 6, "over 200": 5}, "percent_of_heat_by_branch": {"1": 21, "2": 21, "3": 27, "4": 1, "5": 1, "6": 2, "7 to 30": 27}, "modes_that_carry_the_most_heat": [{"branch": 3, "at": "q = (1/9, 1/9, 1/9)", "equivalent_wavevectors": 8, "frequency_cm-1": 22, "speed_km_per_s": 3.5, "lifetime_ps": 19, "percent_of_heat": 9.5}, {"branch": 1, "at": "q = (1/9, 1/9, 1/9)", "equivalent_wavevectors": 8, "frequency_cm-1": 14, "speed_km_per_s": 2.1, "lifetime_ps": 22, "percent_of_heat": 4.0}, {"branch": 2, "at": "q = (1/9, 1/9, 1/9)", "equivalent_wavevectors": 8, "frequency_cm-1": 14, "speed_km_per_s": 2.1, "lifetime_ps": 22, "percent_of_heat": 4.0}, {"branch": 3, "at": "q = (1/3, 1/9, 1/9)", "equivalent_wavevectors": 24, "frequency_cm-1": 40, "speed_km_per_s": 2.6, "lifetime_ps": 5.9, "percent_of_heat": 3.8}, {"branch": 3, "at": "q = (2/9, 2/9, 0)", "equivalent_wavevectors": 12, "frequency_cm-1": 35, "speed_km_per_s": 3.0, "lifetime_ps": 8.6, "percent_of_heat": 3.8}, {"branch": 3, "at": "q = (2/9, 0, 0)", "equivalent_wavevectors": 6, "frequency_cm-1": 26, "speed_km_per_s": 3.2, "lifetime_ps": 12, "percent_of_heat": 3.7}, {"branch": 2, "at": "q = (1/3, 1/9, 1/9)", "equivalent_wavevectors": 24, "frequency_cm-1": 25, "speed_km_per_s": 1.9, "lifetime_ps": 9.6, "percent_of_heat": 3.0}, {"branch": 1, "at": "q = (1/3, 1/9, 1/9)", "equivalent_wavevectors": 24, "frequency_cm-1": 24, "speed_km_per_s": 1.9, "lifetime_ps": 9.6, "percent_of_heat": 3.0}], "heat_capacity_weighted_anharmonic_linewidth_percent_of_frequency": 5.7, "cubic_forces_at_classical_thermal_displacements_percent_of_harmonic": 26, "four_phonon_percent_of_heat_carrying_phonons_scattering": 18, "tunnelling_percent_of_conductivity": 18}, "structure": {"cell": {"a": 10.265}, "sites": [["Cs", "8c", 0.25, 0.25, 0.25], ["Na", "4a", 0, 0, 0], ["Fe", "4b", 0.5, 0.5, 0.5], ["Cl", "24e", 0.2664, 0, 0]], "relaxed_in": "r²SCAN+U+rVV10 (U = 2.5 eV on Fe)", "starting_structure": "a measured one from the Crystallography Open Database"}, "ground_state": {"method": "r²SCAN+U+rVV10", "program": "dft", "energy_above_hull_meV_per_atom": 0, "magnetic_order": "antiferromagnetic"}, "notes_on_the_results": {"notes": ["The forces are those of the antiferromagnetic state that was calculated, at 0 K. Its spins then have less symmetry than the crystal, so the fit averages the force constants over their domains, and misses the harmonic forces by 0.7%. Heat that the spins carry is left out, and so is their scattering of phonons. That scattering would lower the lattice's part, above all where the spins are disordered. In our test at 300 K, MnF₂, MnO and MnTe, and NiO and Fe₂O₃ with a U, came out at 0.7 to 1.4 times their measured conductivities, but Cr₂O₃ at 3.4 times.", "The conductivity would be 23% higher without four-phonon scattering, and 2% lower in the relaxation-time approximation.", "Our own correction for the longest sound waves, which phono3py's mesh samples poorly, gives 11% of the conductivity.", "The grains' walls are taken to scatter every phonon. The conductivity in grains includes 0.16 W/(m K) of tunnelling, which was calculated again with the walls' scattering added to the modes' widths.", "Tunnelling isn't calculated again for the mean values without four-phonon scattering and with one isotope of each element, but is held at 0.15 W/(m K).", "By the fitted force constants, the lowest optical mode at Γ is 56 cm⁻¹, with 98% of its kinetic energy on Cs; and the lowest mode of the waves that double the cell, at L, is 44 cm⁻¹, moving the atoms mostly across the wavevector, with 73% of its kinetic energy on Cs and 21% on Cl. A mode can be low because its atoms are heavy, so these shares needn't show which atom is held most loosely.", "At 300 K its phonons are strongly damped. Heat then also shifts their frequencies, which is left out, and can change the value by a third or more.", "A separate calculation of its harmonic spectrum, by frozen waves, found no imaginary mode at its own wavevectors."]}, "run_times": {"this_property": ["Drawing of randomly displaced supercells: 1 s on 4 vCPUs (AMD EPYC).", "r²SCAN+U+rVV10 single point, 30 runs (spin-polarised): from 14 s (60 atoms, 2 k-points) to 64 s (100 atoms, 6 k-points) on 16 vCPUs, summing to 15 min.", "PBEsol+U single point, 2 runs (20 atoms, spin-polarised): 10 s (36 k-points) and 20 s (72 k-points) on 4 vCPUs (AMD EPYC).", "PBEsol+U relaxation (20 atoms, 36 k-points, spin-polarised, 5 steps): 11 s on 16 vCPUs (Intel Xeon).", "PBEsol+U single point with band energies, 2 runs (20 atoms, 72 k-points, spin-polarised): 11 s (bands at 29 k-points) and 30 s (bands at 34 k-points) on 16 vCPUs (AMD EPYC).", "PBEsol+U DFPT permittivity and Born charges with their ground state (20 atoms, 36 k-points, 144-point k-mesh for the field's response in a reduced basis, spin-polarised): 3.3 min on 16 vCPUs (Intel Xeon).", "phono3py and FourPhonon, phonon Boltzmann transport with three-phonon scattering and randomly sampled four-phonon processes, after a fit of force constants to given forces (10 atoms, 729 three-phonon q-points): 65 s on 16 vCPUs (AMD EPYC).", "Together these used 5.4 vCPU-hours."]}}